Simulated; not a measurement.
{"formula": "CaZrO3", "space_group": "Cmcm", "property": "elastic stiffness", "method": {"name": "r²SCAN, from the stresses under strains of about 1% with the atoms relaxed, at 0 K", "program": "dft", "known_error": "In our tests of r²SCAN on semiconductors and insulators without moments, the bulk modulus was typically 6% from the measured one (167 crystals), and the shear modulus 4%, mostly too high (57)."}, "notes": ["The constants are the independent ones, in Voigt's notation, with x along a and y in the plane of a and b.", "The first three moduli are a polycrystal's, as Hill's means of Reuss's and Voigt's bounds, and they give the sound speeds and the Debye temperature. The hydrostatic bulk modulus is a single crystal's, in the limit of zero pressure. The minimum conductivity is Cahill's estimate of what vibrations alone would carry in the same solid fully disordered, at high temperature, and isn't the crystal's.", "An elastically stable crystal can still have unstable vibrations.", "The remaining notes are on the crystal's structure and ground state.", "The gap in r²SCAN is typically 20 to 30% too narrow, by our tests."], "values": {"bulk_modulus_GPa": 147, "shear_modulus_GPa": 71.3, "young_modulus_GPa": 184, "poisson_ratio": 0.29, "elastically_stable": true, "elastic_constants_GPa": {"C11": 381, "C12": 59.1, "C13": 47.3, "C22": 222, "C23": 112, "C33": 301, "C44": 56.5, "C55": 50.7, "C66": 52.2}, "density_g_per_cm3": 4.71, "hydrostatic_bulk_modulus_GPa": 146, "bulk_modulus_bounds_GPa": [146, 149], "shear_modulus_bounds_GPa": [64.9, 77.6], "universal_anisotropy_index": 1.0, "bulk_over_shear_modulus": 2.07, "young_moduli_along_x_y_z_GPa": [364, 176, 244], "linear_compressibilities_along_x_y_z_per_TPa": [1.92, 3.04, 1.9], "longitudinal_sound_speed_km_per_s": 7.17, "transverse_sound_speed_km_per_s": 3.89, "mean_sound_speed_km_per_s": 4.34, "debye_temperature_K": 555, "minimum_lattice_thermal_conductivity_W_per_m_K": 1.5}, "measured": ["Measured on CaZrO3 (Pnma): Young's modulus 180 GPa (ceramic).", "Measured on CaZrO3 (GdFeO3-type perovskite, Pnma): bulk modulus 154 GPa (isothermal, from high-pressure compression).", "Measured on CaZrO3 (Pnma): bulk modulus 154 GPa (high-pressure diffraction).", "Measured on CaZrO3 (perovskite type, Pnma): density 4.621 g/cm³ (X-ray cell volume)."], "structure": {"cell": {"a": 3.175, "b": 10.395, "c": 7.657}, "sites": [["Ca", "4c", 0, 0.2601, 0.25], ["Zr", "4a", 0, 0, 0], ["O", "4c", 0, 0.9196, 0.25], ["O", "8f", 0, 0.372, 0.5605]], "relaxed_in": "r²SCAN", "starting_structure": "a calculated one from the Open Quantum Materials Database"}, "ground_state": {"method": "r²SCAN", "program": "dft", "energy_above_hull_meV_per_atom": 57, "magnetic_order": "none"}, "notes_on_the_results": {"notes": ["The remaining notes are on the crystal's structure and ground state.", "The crystal lies 57 meV per atom above another structure of this formula, a measured one (COD 1532747) in space group Pnma."]}, "run_times": {"this_property": ["r²SCAN relaxation in a fixed cell for the elastic constants, 6 runs (10 atoms, 144 k-points): from 10 s to 14 s (both of those: 5 steps) on 16 vCPUs (Intel Xeon), summing to 69 s.", "r²SCAN relaxation in a fixed cell for the elastic constants (10 atoms, 144 k-points, 1 step): 7 s on 4 vCPUs (Intel Xeon).", "Together these used 19 vCPU-minutes."]}}